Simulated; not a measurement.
{"formula": "CaVNiAs2", "space_group": "I-4m2", "property": "magnetic moments under pressure", "method": {"name": "r²SCAN, from cells of slightly less and more volume with the shape and atoms relaxed, at 0 K", "program": "dft", "known_error": "In our tests of r²SCAN on three strongly magnetic metals, the net moment's fall with pressure was within 12% of the measured one in two of them, but three times too small in YFe₂, and in 29 crystals whose d ln m/d ln V was 1 or more, another meta-GGA found no magnetic order in half, and typically differed by a factor of two in the rest."}, "notes": ["The remaining notes are on the crystal's structure and ground state.", "r²SCAN can give a metal moments that are too large, or that the real one lacks, and can choose the wrong order."], "structure": {"cell": {"a": 3.93, "c": 11.902}, "sites": [["Ca", "2a", 0, 0, 0], ["V", "2c", 0, 0.5, 0.25], ["Ni", "2d", 0, 0.5, 0.75], ["As", "4e", 0, 0, 0.3661]], "relaxed_in": "r²SCAN", "starting_structure": "a calculated one from the Alexandria database"}, "values": {"log_moment_slope_with_log_volume": 1.0, "hydrostatic_bulk_modulus_GPa": 68.8}, "ground_state": {"method": "r²SCAN", "program": "dft", "energy_above_hull_meV_per_atom": 27, "magnetic_order": "antiferromagnetic"}, "notes_on_the_results": {"notes": ["With 2% less and more volume (steps of 0.02 in ln V), and the shape and atoms relaxed, in the same magnetic order, the pressure changes by +1.43 and −1.32 GPa, which is a bulk modulus of 68.8 GPa. Each 1% of volume changes a by 0.19% and c by 0.62%.", "The integral of the spin density's size, which is 0.46 μB per atom, changes by −1.96% when squeezed and by +2.05% when stretched, so d ln m/d ln V is 1.00."]}, "run_times": {"this_property": ["r²SCAN relaxation in a fixed cell, 5 runs (10 atoms, 486 k-points, spin-polarised): from 15 s (1 step) to 29 s (3 steps) on 16 vCPUs (AMD EPYC), summing to 1.8 min."]}}